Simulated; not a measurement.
{"formula": "NbPtGa", "space_group": "F-43m", "property": "infrared spectrum", "method": {"name": "r²SCAN, from the harmonic vibrations at Γ and the Born charges", "program": "dft", "known_error": "In our tests of r²SCAN on 200 measured infrared and Raman lines of 41 crystals, half of the frequencies were within 1.6% and nine in ten within 7%, soft ones worst, but no intensity was compared with a measurement."}, "notes": ["By symmetry, the optical modes are 2T2, seen in both Raman and infrared spectra.", "The lines are at their harmonic, transverse frequencies. Stability away from Γ wasn't calculated. Intensities are areas, averaged over directions and for a mole of the formula as it's written. A relative one has the largest as 100. Only the main shares of the kinetic energy are given.", "The values leave out spin–orbit coupling.", "The remaining notes are on the crystal's structure and ground state.", "In an intermetallic compound, boride, carbide or silicide of a transition metal, the gap in r²SCAN can be too wide as well as too narrow.", "With spin–orbit coupling a gap in r²SCAN is usually too narrow, so it needn't be nearer the real one than the gap without."], "structure": {"cell": {"a": 6.027}, "sites": [["Nb", "4a", 0, 0, 0], ["Pt", "4c", 0.25, 0.25, 0.25], ["Ga", "4b", 0.5, 0.5, 0.5]], "relaxed_in": "r²SCAN", "starting_structure": "a calculated one from the Alexandria database"}, "values": {"infrared_active_lines": 2, "strongest_line_cm-1": 213, "its_intensity_km_per_mol": 908, "total_intensity_km_per_mol": 923, "highest_polar_longitudinal_frequency_cm-1": 240, "lines": [{"frequency_cm-1": 189, "symmetry": "T2", "relative_intensity": 2, "raman_active": true, "kinetic_energy": "Ga 80%"}, {"frequency_cm-1": 213, "symmetry": "T2", "relative_intensity": 100, "raman_active": true, "kinetic_energy": "Nb 65%, Pt 35%"}]}, "ground_state": {"method": "r²SCAN", "program": "dft", "energy_above_hull_meV_per_atom": 0, "magnetic_order": "none"}, "notes_on_the_results": {"notes": ["The Born charges, as means over directions and each element's atoms, are 4.12 for Nb, −4.92 for Pt and 0.80 for Ga. A flat surface's strongest phonon polariton, at which the permittivity is −1, lies at 239 cm⁻¹."]}, "run_times": {"this_property": ["r²SCAN DFPT Γ-point phonons, permittivity and Born charges with their ground state (3 atoms, 9×9×9 k-mesh, 11×11×11 k-mesh for the density and further k-points of its own for the field's response): 37 s on 4 vCPUs (AMD EPYC)."]}}